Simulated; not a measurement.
{"formula": "CaCoSi2", "space_group": "P2_1/m", "property": "electric field gradients and quadrupole couplings", "method": {"name": "r²SCAN", "program": "dft", "known_error": "In our tests on 74 crystals, 83 quadrupole couplings of various elements lay typically 10% from the measured ones, and within 25% four times in five, though small ones can be far off."}, "notes": ["The gradients are for atoms at rest. Vzz is the tensor's principal value of largest size. A coupling is the size of eQVzz/h, for the isotope's tabulated quadrupole moment Q (Stone, IAEA, INDC(NDS)-0833, 2021). A site's number counts its element's sites in the structure's order.", "The remaining notes are on the crystal's structure and ground state.", "r²SCAN puts the magnetic metals Cr, Fe and Co too low in energy beside many of their compounds, so one that has been made can seem unstable, most of all where that element is among its competing phases."], "caution": "Some of these results are doubtful; see the notes after them.", "structure": {"cell": {"a": 4.354, "b": 3.922, "c": 7.898, "beta": 103.38}, "sites": [["Ca", "2e", 0.096, 0.25, 0.2004], ["Co", "2e", 0.3819, 0.25, 0.6053], ["Si", "2e", 0.4653, 0.25, 0.9045], ["Si", "2e", 0.8299, 0.25, 0.5084]], "relaxed_in": "r²SCAN", "starting_structure": "a calculated one from the Alexandria database"}, "values": {"sites": {"Ca": {"Vzz_1e21_V_per_m2": 0.79, "asymmetry": 0.45, "isotope": "43Ca", "quadrupole_coupling_size_MHz": 0.777, "highest_NQR_line_MHz": 0.163}, "Co": {"Vzz_1e21_V_per_m2": 3.7, "asymmetry": 0.98, "isotope": "59Co", "quadrupole_coupling_size_MHz": 37.5, "highest_NQR_line_MHz": 7.22}, "Si1": {"Vzz_1e21_V_per_m2": -2.44, "asymmetry": 0.84}, "Si2": {"Vzz_1e21_V_per_m2": 2.85, "asymmetry": 0.69}}}, "ground_state": {"method": "r²SCAN", "program": "dft", "energy_above_hull_meV_per_atom": 17, "magnetic_order": "none"}, "notes_on_the_results": {"notes": ["By Löwdin's projections, Co's d orbitals hold 8.05 electrons, and dxy + dx²−y² − (dxz + dyz)/2 − dz² is +0.14, with z along the axis of Vzz. These counts move charge from anions to cations, so they compare only between sites with like neighbours, and to about 0.03 electron. A positive imbalance makes Vzz more positive, but uneven p orbitals, which aren't counted, often outweigh it.", "At Ca, Si1 and Si2, a coarser mesh of k-points may change the gradient by up to a quarter, or by 0.04 × 10²¹ V/m² where it is small.", "Where the asymmetry is near 1, Vzz's sign and axis say little."]}, "run_times": {"this_property": ["r²SCAN single point with electric field gradients, 2 runs (8 atoms): 15 s (1,440 k-points) and 29 s (3,080 k-points) on 16 vCPUs (AMD EPYC).", "r²SCAN single point (8 atoms, 700 k-points): 13 s on 16 vCPUs (AMD EPYC).", "Together these used 15 vCPU-minutes."]}}